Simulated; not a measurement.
{"formula": "K3TcO5", "space_group": "P3_121", "property": "spin–orbit splittings at the band edges", "method": {"name": "r²SCAN with spin–orbit coupling", "program": "dft", "known_error": "In our tests on 11 semiconductors with no atom heavier than tellurium, r²SCAN's split-off energies were typically 5% under the measured ones (in Carrier and Wei, arXiv:cond-mat/0403409), while its gaps are usually too narrow, and its spin splittings have had only one test against measurement (Sakano et al., arXiv:1205.3005)."}, "notes": ["The bands, and so the gap, were made self-consistent with spin–orbit coupling, with no atom moved.", "Coordinates of k are in the reciprocal axes of the conventional cell.", "The remaining notes are on the crystal's structure and ground state.", "The gap in r²SCAN is typically 20 to 30% too narrow, by our tests."], "structure": {"cell": {"a": 6.067, "c": 14.487}, "sites": [["K", "3a", 0.2798, 0, "1/3"], ["K", "6c", 0.0779, 0.3707, 0.917], ["Tc", "3b", 0.3827, 0, "5/6"], ["O", "3b", 0.6768, 0, "5/6"], ["O", "6c", 0.1591, 0.8466, 0.9243], ["O", "6c", 0.2281, 0.7012, 0.767]], "relaxed_in": "r²SCAN", "starting_structure": "a guess, made by putting other elements into another crystal's structure, and relaxing or resizing it with learned potentials"}, "values": {"r²SCAN_gap_without_the_coupling_eV": 2.35, "r²SCAN_gap_with_the_coupling_eV": 2.35, "valence_top_at": "near k = (0, 0, 0.33)", "conduction_bottom_at": "near k = (0.01, 0.49, 0.21)", "valence_spin_splitting_meV": 3, "valence_spin_splitting_coefficient_α_eV_Å": "under 0.05", "conduction_spin_splitting_meV": 2, "conduction_spin_splitting_coefficient_α_eV_Å": "under 0.05"}, "ground_state": {"method": "r²SCAN", "program": "dft", "energy_above_hull_meV_per_atom": 0, "magnetic_order": "none"}, "notes_on_the_results": {"notes": ["Without the coupling, neither edge is a threefold level that lies clear of the other bands, so no split-off energy is given.", "Spins at the valence edge: the band's two branches lie 2.6 meV apart. The edge lies 0.072 Å⁻¹ from A, where time reversal makes them meet, and 1.2 meV higher than the band there. Near A they have no splitting that is linear in k, or one with a coefficient under 0.05 eV Å. The fit gives about 0.020, which is too small to be resolved here.", "Spins at the conduction edge: the band's two branches lie 2.2 meV apart. The edge lies 0.091 Å⁻¹ from M, where time reversal makes them meet, and under 1 meV lower than the band there. Near M they have no splitting that is linear in k, or one with a coefficient under 0.05 eV Å. The fit gives about 0.033, which is too small to be resolved here."]}, "run_times": {"this_property": ["r²SCAN+SOC single point with band energies (27 atoms, 36 k-points, with a search for the band edges over many further k-points): 2.1 min on 16 vCPUs (Intel Xeon)."]}}